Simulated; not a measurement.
{"material": "HfNi₂Ga on β-Ga₂O₃(100)", "family": "contacts to zinc oxide and gallium oxide", "design": {"semiconductor": "beta-Ga2O3", "face": "(100)", "contact": "HfNi2Ga"}, "name": "HfNi₂Ga on β-Ga₂O₃(100)", "semiconductor": "beta-Ga2O3", "semiconductor_face": "(100)", "contact": "HfNi2Ga", "contact_structure": "relaxed from COD 1523077", "contact_space_group": "Fm-3m", "spin": "none, so any magnetic order is left out", "terminating_element": null, "segregated_element": null, "method": "Periodic cells of alternating semiconductor and contact, each with two interfaces and its own orientation of the contact, which takes the strain. The learned potential PET-MAD chose each cell's endings and arrangement. The DFT code then relaxed all but the semiconductor's middle in r²SCAN (PAW, 480 eV). A barrier joins r²SCAN's Fermi level to the bulk's HSE06 band edges through the electrostatic potential in that middle. It and the interface energy are means of the cell's two interfaces. The interface energy is against the bulk semiconductor and the strained contact, whose strain energy is the learned potential's, at the chemical potentials given, which are in the middle of any range that is left free, and against the pure element for any added atoms. That with no reservoir has each cell at the potentials that favour it least, of those that the two crystals allow. A relaxation has settled once its forces are under 0.12 eV/Å and the next step promises under 0.03 eV, or once they are under 0.35 eV/Å and two steps have gained under 0.03 eV.", "check_against_measurements": {"summary": "This method failed its comparison with measurements on such contacts. Against published electron barriers of 28 contacts on ZnO and β-Ga₂O₃, it was 0.57 eV off (root mean square), and 0.28 eV too low on average. The difference between two contacts was 0.75 eV off, which is worse than the 0.25 eV of predicting none, as it makes barriers vary with the metal far more than measured ones do. Compounds and interface energies are unchecked. That comparison came before the search was made to favour stoichiometric faces, and a rerun of most of its cases was still worse than predicting none. The calculated gaps of ZnO and β-Ga₂O₃ are only 2.50 and 4.19 eV, against a measured 3.35 (as quoted in Allen's thesis, University of Canterbury, 2008) and 4.88 (as quoted by Mock et al., Physical Review B 96, 245205, 2017), so hole barriers are probably too low. So these values are this method's, and aren't known to be a real contact's.", "properties": {}}, "notes": ["every interface is clean and at 0 K; the search lets the outer 3 to 4 Å of each crystal mix, which for a reactive metal can take up most or all of the contact, as that may be only 11 Å thick", "the search is short and can miss the lowest arrangement, and the barriers have no image lowering or band bending", "the k-mesh is shifted to leave out the zone's centre, so states at a band's very edge aren't sampled; a negative barrier means that the Fermi level lies in the band, and its size is rough", "in choosing the cells, any more or less O than a stoichiometric face has was priced at whichever end of the semiconductor's range of chemical potentials favours it least"], "caution": "Some of these results are doubtful; see the notes after them.", "electron_barrier_eV": -0.06, "hole_barrier_eV": 4.25, "hse06_band_gap_eV": 4.19, "interface_energy_J_per_m2": -0.99, "interface_energy_with_no_reservoir_J_per_m2": 0.38, "values_are": "means over the cells", "cells_without_a_result": 0, "barrier_standard_error_eV": 0.27, "barrier_standard_error_is": "from the 0.27 eV by which such a contact's cells usually scatter", "chemical_potentials_against_the_elements_eV": {"Ga": -0.74, "O": -2.99, "Hf": -0.74, "Ni": -0.37}, "cells": [{"contact_face": "(100)", "contact_strains_percent": [0.9, -3.6], "area_angstrom2": 35.3, "formula": "Ga42Hf12Ni17O52", "electron_barrier_eV": -0.06, "hole_barrier_eV": 4.25, "interface_energy_J_per_m2": -0.99, "rough_electron_barriers_at_the_semiconductors_upper_and_lower_faces_from_the_field_in_its_middle_eV": [0.05, -0.17], "k_mesh": [6, 4, 1], "largest_force_eV_per_angstrom": 0.113, "relaxation_settled": true, "thickest_mixed_layer_angstrom": 3.0, "contact_atoms": 39, "contact_atoms_over_3.6_angstrom_from_the_semiconductors": 20, "structure_from_the_learned_potential": {"lattice_angstrom": [[0.0, 5.808, 0.0], [-6.077, 0.0, 0.0], [-1.449, 0.314, 41.288]], "species": ["Ga", "Ga", "Hf", "Hf", "Ni", "Ni", "Ni", "Ni", "Hf", "Ga", "Ga", "Hf", "O", "Hf", "O", "O", "O", "Ga", "Ga", "O", "O", "O", "O", "Ga", "Ga", "O", "Ga", "Ga", "O", "O", "O", "O", "O", "O", "O", "Ga", "Ga", "Ga", "Ga", "O", "O", "O", "O", "Ga", "Ga", "Ga", "Ga", "O", "O", "O", "O", "O", "O", "O", "O", "Ga", "Ga", "Ga", "Ga", "O", "O", "O", "O", "Ga", "Ga", "Ga", "Ga", "O", "O", "O", "O", "O", "O", "O", "O", "Ga", "Ga", "Ga", "Ga", "O", "O", "O", "O", "Ga", "Ga", "Ga", "Ga", "O", "O", "O", "O", "O", "O", "O", "O", "Hf", "Hf", "Hf", "Ga", "Ni", "Ga", "Ga", "Ga", "Ni", "Ni", "Ni", "Ni", "Hf", "Hf", "Ga", "Ga", "Ni", "Ni", "Ni", "Ni", "Ga", "Ga", "Hf", "Hf", "Ni", "Ni", "Ni", "Ni"], "cartesian_positions_angstrom": [[-1.218, 0.915, -16.366], [-4.368, 3.884, -16.213], [-1.387, 3.797, -16.178], [-4.232, 1.014, -16.093], [-5.926, 5.389, -14.748], [-3.204, 2.73, -14.295], [-3.539, 5.08, -14.09], [-5.499, 3.193, -13.77], [-1.461, 1.213, -13.527], [-1.493, 4.154, -13.445], [-4.645, 1.098, -13.269], [-3.07, 2.99, -11.284], [-1.541, 1.441, -11.256], [-6.069, 2.946, -11.189], [-4.526, 1.507, -11.014], [-4.566, 4.327, -10.945], [-1.519, 4.304, -10.896], [-1.526, 0.072, -9.968], [-4.552, 0.028, -9.905], [-3.021, 2.862, -9.07], [-0.01, 2.853, -9.03], [-0.02, 0.097, -8.986], [-3.019, 0.094, -8.973], [-4.542, 2.89, -7.956], [-1.527, 2.907, -7.931], [-4.556, 4.522, -7.116], [-0.004, 5.735, -7.023], [-3.034, 5.734, -7.017], [-1.519, 4.518, -7.061], [-4.552, 1.335, -6.933], [-1.522, 1.34, -6.92], [-3.042, 0.144, -5.083], [0.005, 0.143, -5.087], [-3.038, 2.77, -4.931], [0.0, 2.77, -4.931], [-1.519, 1.561, -4.864], [-4.557, 1.561, -4.864], [-3.038, 4.38, -4.054], [0.0, 4.38, -4.054], [-1.519, 4.423, -3.02], [-4.557, 4.423, -3.02], [-1.519, 1.426, -2.931], [-4.557, 1.426, -2.931], [0.0, 1.469, -1.897], [-3.038, 1.469, -1.897], [-1.519, 4.288, -1.087], [-4.557, 4.288, -1.087], [0.0, 3.079, -1.02], [-3.038, 3.079, -1.02], [0.0, 5.69, -0.913], [-3.038, 5.69, -0.913], [-1.519, 4.504, 0.913], [-4.557, 4.504, 0.913], [-1.519, 1.308, 1.02], [-4.557, 1.308, 1.02], [0.0, 0.099, 1.087], [-3.038, 0.099, 1.087], [-1.519, 2.918, 1.897], [-4.557, 2.918, 1.897], [0.0, 2.961, 2.931], [-3.038, 2.961, 2.931], [0.0, 5.772, 3.02], [-3.038, 5.772, 3.02], [-4.557, 0.006, 4.054], [-1.519, 0.006, 4.054], [0.0, 2.826, 4.864], [-3.038, 2.826, 4.864], [-4.557, 1.616, 4.931], [-1.519, 1.616, 4.931], [-4.56, 4.236, 5.075], [-1.515, 4.236, 5.076], [-3.038, 3.045, 6.903], [0.002, 3.044, 6.915], [-3.039, 5.653, 7.007], [0.001, 5.633, 7.055], [-4.55, 4.44, 7.041], [-1.527, 4.441, 7.041], [-3.04, 1.458, 7.85], [-6.072, 1.458, 7.862], [-1.523, 1.482, 8.917], [-4.551, 1.482, 8.928], [-4.53, 4.325, 9.025], [-1.546, 4.327, 9.026], [0.002, 4.442, 9.972], [-3.038, 4.257, 10.08], [-1.526, 1.426, 10.812], [-4.555, 1.438, 10.834], [-0.002, 0.219, 10.908], [-3.033, 2.656, 10.998], [-0.001, 2.882, 11.078], [-3.037, 0.04, 11.147], [-1.386, 1.401, 12.917], [-4.685, 1.397, 12.914], [-1.373, 4.602, 13.233], [-4.669, 4.536, 13.228], [-0.056, 3.036, 13.178], [-3.033, 0.108, 13.342], [-6.046, 0.152, 14.01], [-4.092, 3.674, 15.346], [-2.431, 2.008, 15.536], [-1.755, 4.255, 15.817], [-6.046, 2.11, 15.929], [-3.956, 0.392, 16.362], [-5.696, 4.624, 16.758], [-1.551, 0.39, 17.004], [-4.203, 2.627, 17.577], [-1.252, 2.79, 17.745], [-5.757, 1.031, 18.786], [-2.766, 4.379, 18.842], [-2.692, 1.354, 19.033], [-5.708, 4.027, 19.087], [-4.242, 5.626, 20.537], [-1.206, 2.742, 20.431], [-1.174, 5.581, 20.537], [-4.213, 2.663, 20.449], [-5.768, 1.262, 21.977], [-2.712, 4.147, 21.994], [-2.68, 1.241, 22.005], [-5.749, 4.15, 22.023], [-4.234, 2.664, 23.432], [-1.147, 5.592, 23.581], [-1.19, 2.724, 23.556], [-4.267, 5.651, 23.521]]}, "structure_relaxed_in_r2scan": {"lattice_angstrom": [[0.0, 5.808, 0.0], [-6.077, 0.0, 0.0], [-1.39, 0.289, 41.32]], "species": ["Ga", "Ga", "Hf", "Hf", "Ni", "Ni", "Ni", "Ni", "Hf", "Ga", "Ga", "Hf", "O", "Hf", "O", "O", "O", "Ga", "Ga", "O", "O", "O", "O", "Ga", "Ga", "O", "Ga", "Ga", "O", "O", "O", "O", "O", "O", "O", "Ga", "Ga", "Ga", "Ga", "O", "O", "O", "O", "Ga", "Ga", "Ga", "Ga", "O", "O", "O", "O", "O", "O", "O", "O", "Ga", "Ga", "Ga", "Ga", "O", "O", "O", "O", "Ga", "Ga", "Ga", "Ga", "O", "O", "O", "O", "O", "O", "O", "O", "Ga", "Ga", "Ga", "Ga", "O", "O", "O", "O", "Ga", "Ga", "Ga", "Ga", "O", "O", "O", "O", "O", "O", "O", "O", "Hf", "Hf", "Hf", "Ga", "Ni", "Ga", "Ga", "Ga", "Ni", "Ni", "Ni", "Ni", "Hf", "Hf", "Ga", "Ga", "Ni", "Ni", "Ni", "Ni", "Ga", "Ga", "Hf", "Hf", "Ni", "Ni", "Ni", "Ni"], "cartesian_positions_angstrom": [[-1.208, 0.916, -16.374], [-4.346, 3.902, -16.201], [-1.377, 3.795, -16.203], [-4.22, 1.032, -16.106], [-5.879, 5.378, -14.737], [-3.178, 2.73, -14.301], [-3.451, 5.085, -14.123], [-5.434, 3.195, -13.677], [-1.427, 1.225, -13.546], [-1.439, 4.152, -13.447], [-4.593, 1.075, -13.261], [-3.095, 3.013, -11.413], [-1.537, 1.443, -11.243], [-6.085, 2.957, -11.177], [-4.535, 1.521, -10.963], [-4.573, 4.33, -10.91], [-1.548, 4.278, -10.832], [-1.543, 0.074, -9.96], [-4.555, 0.038, -9.886], [-3.028, 2.863, -9.017], [-0.011, 2.86, -8.972], [-0.032, 0.088, -8.954], [-3.025, 0.086, -8.928], [-4.538, 2.896, -7.948], [-1.539, 2.916, -7.924], [-4.561, 4.516, -7.044], [-0.008, 5.731, -7.017], [-3.037, 5.729, -7.005], [-1.522, 4.513, -6.993], [-4.558, 1.336, -6.883], [-1.522, 1.342, -6.872], [-3.044, 0.153, -5.039], [0.002, 0.152, -5.043], [-3.038, 2.77, -4.931], [0.0, 2.77, -4.931], [-1.519, 1.561, -4.864], [-4.557, 1.561, -4.864], [-3.038, 4.38, -4.054], [0.0, 4.38, -4.054], [-1.519, 4.423, -3.02], [-4.557, 4.423, -3.02], [-1.519, 1.426, -2.931], [-4.557, 1.426, -2.931], [0.0, 1.469, -1.897], [-3.038, 1.469, -1.897], [-1.519, 4.288, -1.087], [-4.557, 4.288, -1.087], [0.0, 3.079, -1.02], [-3.038, 3.079, -1.02], [0.0, 5.69, -0.913], [-3.038, 5.69, -0.913], [-1.519, 4.504, 0.913], [-4.557, 4.504, 0.913], [-1.519, 1.308, 1.02], [-4.557, 1.308, 1.02], [0.0, 0.099, 1.087], [-3.038, 0.099, 1.087], [-1.519, 2.918, 1.897], [-4.557, 2.918, 1.897], [0.0, 2.961, 2.931], [-3.038, 2.961, 2.931], [0.0, 5.772, 3.02], [-3.038, 5.772, 3.02], [-4.557, 0.006, 4.054], [-1.519, 0.006, 4.054], [0.0, 2.826, 4.864], [-3.038, 2.826, 4.864], [-4.557, 1.616, 4.931], [-1.519, 1.616, 4.931], [-4.566, 4.227, 5.039], [-1.523, 4.227, 5.041], [-3.051, 3.047, 6.869], [-0.013, 3.041, 6.88], [-3.056, 5.663, 6.961], [-0.017, 5.647, 6.986], [-4.567, 4.446, 7.043], [-1.542, 4.448, 7.045], [-3.064, 1.46, 7.854], [-6.096, 1.451, 7.864], [-1.546, 1.486, 8.888], [-4.576, 1.486, 8.898], [-4.56, 4.333, 8.986], [-1.566, 4.335, 8.989], [-0.023, 4.421, 9.974], [-3.065, 4.285, 10.063], [-1.558, 1.429, 10.825], [-4.592, 1.451, 10.85], [-0.03, 0.229, 10.822], [-3.067, 2.666, 10.918], [-0.037, 2.875, 11.045], [-3.077, 0.065, 11.084], [-1.438, 1.414, 12.843], [-4.727, 1.396, 12.861], [-1.442, 4.627, 13.152], [-4.724, 4.516, 13.174], [-0.139, 3.05, 13.213], [-3.087, 0.118, 13.36], [-6.1, 0.149, 14.005], [-4.082, 3.695, 15.3], [-2.397, 2.05, 15.553], [-1.693, 4.238, 15.832], [-6.01, 2.093, 15.902], [-3.95, 0.364, 16.212], [-5.663, 4.599, 16.793], [-1.543, 0.413, 16.972], [-4.117, 2.58, 17.492], [-1.195, 2.766, 17.752], [-5.707, 0.983, 18.737], [-2.719, 4.381, 18.771], [-2.649, 1.339, 19.011], [-5.63, 3.998, 19.062], [-4.146, 5.634, 20.508], [-1.175, 2.775, 20.402], [-1.164, 5.542, 20.513], [-4.173, 2.609, 20.432], [-5.716, 1.252, 21.968], [-2.662, 4.145, 22.027], [-2.613, 1.25, 22.017], [-5.691, 4.15, 22.01], [-4.203, 2.692, 23.464], [-1.036, 5.596, 23.62], [-1.07, 2.703, 23.582], [-4.209, 5.65, 23.531]]}}], "notes_on_the_results": {"notes": ["in cell 1 one or more of the contact's atoms have at least four O neighbours, as in their oxide, which the mixed layer's thickness can miss; the barrier is that of this reacted interface", "at electron barriers under 0.31 eV the Fermi level is inside r²SCAN's own conduction band, whose electrons may hold the barrier up", "in its cell the two crystals have mixed, so the interface isn't abrupt: the barrier there is that of the mixed layer found, and not of the contact's own crystal and face, and the interface energy includes the heat of that reaction, as far as this thin cell and short search let it go", "the search could add or remove atoms at the chemical potentials given, as if from a reservoir, and the interface energy includes what that gained; had the two crystals been their only source, with pure elements left over, the same cells would give 0.38 J/m², or less if those elements reacted in turn", "the valence edge is the highest level on the k-mesh, without spin–orbit coupling, so the gap and the hole barrier may be a little over this method's converged values"]}, "run_times": ["structure search with the learned potential PET-MAD (123 atoms): 709 s on 16 vCPUs (AMD EPYC).", "r²SCAN relaxation (123 atoms): 137 s on 16 vCPUs (AMD EPYC).", "r²SCAN single point (123 atoms): 549 s on 16 vCPUs (AMD EPYC)."]}